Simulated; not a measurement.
{"formula": "IrCuIn2", "space_group": "Amm2", "property": "electric field gradients and quadrupole couplings", "method": {"name": "r²SCAN", "program": "dft", "known_error": "These runs use's own PAW data, which differ from the ground state's."}, "notes": ["The gradients are for atoms at rest. Vzz is the tensor's principal value of largest size. A coupling is the size of eQVzz/h, for the isotope's tabulated quadrupole moment Q (Stone, IAEA, INDC(NDS)-0833, 2021). A site's number counts its element's sites in the structure's order.", "Spin–orbit coupling is left out, which can move the gradients at and beside Ir and In. In our tests it moved some heavy elements' by next to nothing, and Bi's in Bi₂Se₃ by over half.", "At Cu, In1 and In2, a coarser mesh of k-points may change the gradient by up to a quarter, or by 0.04 × 10²¹ V/m² where it is small."], "caution": "Some of these results are doubtful; see the notes after them.", "values": {"sites": {"Ir": {"Vzz_1e21_V_per_m2": 12.3, "asymmetry": 0.09, "Vzz_axis": "along b", "isotope": "191Ir", "quadrupole_coupling_size_MHz": 244, "highest_NQR_line_MHz": 122}, "Cu": {"Vzz_1e21_V_per_m2": 5.13, "asymmetry": 0.98, "isotope": "63Cu", "quadrupole_coupling_size_MHz": 27.3, "highest_NQR_line_MHz": 15.6}, "In1": {"Vzz_1e21_V_per_m2": -13.8, "asymmetry": 0.26, "isotope": "115In", "quadrupole_coupling_size_MHz": 257, "highest_NQR_line_MHz": 42.7}, "In2": {"Vzz_1e21_V_per_m2": -10.3, "asymmetry": 0.47, "isotope": "115In", "quadrupole_coupling_size_MHz": 192, "highest_NQR_line_MHz": 31.4}}}, "structure": {"cell": {"a": 4.276, "b": 3.185, "c": 10.168}, "sites": [["Ir", "2a", 0, 0, 0], ["Cu", "2b", 0.5, 0, 0.1505], ["In", "2a", 0, 0, 0.7268], ["In", "2b", 0.5, 0, 0.4209]], "relaxed_in": "r²SCAN", "starting_structure": "a calculated one from the Alexandria database"}, "ground_state": {"method": "r²SCAN", "program": "dft", "energy_above_hull_meV_per_atom": 121, "magnetic_order": "none"}, "notes_on_the_results": {"notes": ["By Löwdin's projections in the DFT code, Ir's d orbitals hold 8.24 electrons, and dxy + dx²−y² − (dxz + dyz)/2 − dz² is +0.11, with z along the axis of Vzz. These counts move charge from anions to cations, so they compare only between sites with like neighbours, and to about 0.03 electron. A positive imbalance makes Vzz more positive, but uneven p orbitals, which aren't counted, often outweigh it.", "The gradient at Ir is less sure than the known error says.", "Where the asymmetry is near 1, Vzz's sign and axis say little."]}, "run_times": {"this_property": ["r²SCAN single point with electric field gradients (4 atoms, 14,592 k-points): 2.7 min on 4 vCPUs (Intel Xeon).", "r²SCAN single point with electric field gradients on a coarser k-mesh as a check (4 atoms, 5,832 k-points): 1.8 min on 4 vCPUs (Intel Xeon).", "r²SCAN single point (4 atoms, 2,940 k-points): 52 s on 4 vCPUs (AMD EPYC).", "Together these used 21 vCPU-minutes."]}}